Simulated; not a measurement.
{"formula": "Mg3Zn2In", "space_group": "Cmmm", "property": "relaxed structure and formation energy", "method": {"name": "r²SCAN", "program": "dft", "known_error": "On alloys and other crystals with few anions or none in our tests, it missed measured formation enthalpies by 0.05 eV per atom and volumes by 1.5% on average. Its competing phases and elements may have used any of our builds. Put on one zero, their energies agreed within 0.13 meV per atom in nine of ten, but about one magnetic run in fifty ended in another state."}, "notes": ["DFT took every step of the relaxation. No distortion of lower symmetry was looked for, except any that an order of spins or orbitals brings, so the crystal may be unstable against one.", "The hull is built from a list of measured and predicted phases of these elements, in the same method. Most of those were relaxed by a learned potential and then loosely by DFT, which in a few left the potential's cell as it was.", "The states at the Fermi level are averaged over about 0.1 eV.", "A label such as Mg1 counts that element's sites, in the structure's order.", "The formation energy is relative to hcp Mg, hcp Zn and tetragonal In.", "Our list of phases has no other structure of this formula, so none was compared."], "values": {"formation_energy_eV_per_atom": -0.057, "energy_above_hull_meV_per_atom": 90, "cohesive_energy_eV_per_atom": 1.8, "band_gap_eV": 0.0, "states_at_fermi_level_per_eV_per_atom": 0.34, "unenhanced_sommerfeld_coefficient_mJ_per_K2_per_mol_of_atoms": 0.81, "density_g_per_cm3": 4.58, "volume_Å3_per_atom": 19.25, "magnetic_order": "none", "dimensions_of_bonding": 3, "is_polar": false, "nearest_neighbours_Å": {"Mg–Zn": 2.83, "Mg–In": 2.93}, "neighbours": {"Mg1": "4 Zn at 2.88 Å, 4 In at 2.93 Å and 2 Mg at 3.33 Å", "Mg2": "6 Zn (2 at 2.83 and 4 at 2.94 Å), 2 In at 3.05 Å and 4 Mg (2 at 3.18 and 2 at 3.33 Å)", "Zn": "8 Mg (2 at 2.83, 2 at 2.88 and 4 at 2.94 Å), 2 Zn at 3.33 Å and 2 In at 3.36 Å", "In": "8 Mg (4 at 2.93 and 4 at 3.05 Å), 2 In at 3.33 Å and 4 Zn at 3.36 Å"}, "lowest_mixture_of_other_formulas": [{"formula": "Mg2In", "space_group": "P-62m", "share_of_atoms": 0.5, "formation_energy_eV_per_atom": -0.13, "structure_is_from": "the Materials Project"}, {"formula": "MgZn2", "space_group": "P6_3/mmc", "share_of_atoms": 0.5, "formation_energy_eV_per_atom": -0.165, "structure_is_from": "the Materials Project"}], "energy_above_that_mixture_meV_per_atom": 90}, "structure": {"cell": {"a": 4.82, "b": 14.375, "c": 3.334}, "sites": [["Mg", "2a", 0, 0, 0], ["Mg", "4i", 0, 0.3224, 0], ["Zn", "4j", 0, 0.1631, 0.5], ["In", "2c", 0.5, 0, 0.5]], "relaxed_in": "r²SCAN", "before_relaxation": {"source": "a guess, made by putting other elements into a known structure and scaling its cell", "space_group": "Cmmm", "cell": {"a": 4.782, "b": 14.299, "c": 3.534}, "sites": [["Mg", "2a", 0, 0, 0], ["Mg", "4i", 0, 0.333, 0], ["Zn", "4j", 0, 0.1648, 0.5], ["In", "2c", 0.5, 0, 0.5]]}}, "notes_on_the_results": {"notes": ["No lower state came from starting with parallel spins."]}, "run_times": {"relaxation_and_ground_state": ["The learned potential PET-MAD, first guess at the structure, which DFT may not use (6 atoms): 15 s on 4 vCPUs (AMD EPYC).", "r²SCAN single point, 17 runs: from 5 s (6 atoms, 270 k-points, light settings) to 32 s (12 atoms, 135 k-points, spin-polarised, light settings) on 4 vCPUs, summing to 3.9 min.", "r²SCAN single point (12 atoms, 144 k-points, spin-polarised, light settings): 19 s on 16 vCPUs (Intel Xeon).", "r²SCAN relaxation, 4 runs (6 atoms): from 8 s (120 k-points, 2 steps) to 57 s (336 k-points, 12 steps) on 4 vCPUs (Intel Xeon), summing to 1.7 min.", "r²SCAN relaxation, 2 runs (6 atoms): 6 s (756 k-points, 4 steps) and 27 s (780 k-points, 10 steps) on 16 vCPUs (AMD EPYC).", "r²SCAN single point with band energies (6 atoms, 384 k-points, bands at 334 k-points): 4 s on 16 vCPUs (AMD EPYC).", "Together these used 38 vCPU-minutes."]}}